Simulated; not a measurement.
{"formula": "Cd2SeS", "space_group": "P-4m2", "property": "point defect", "of": {"defect": "F on Se's site"}, "method": {"name": "HSE06 supercell at one k-point, with the atoms held where r²SCAN+rVV10 left them after a search in PBEsol, and corrected for its size", "program": "VASP 6.6.1, with our DFT code for the band gap and the permittivities, and pydefect 0.10.1 for the correction"}, "notes": ["Charges from +1 to −1 were calculated, in a supercell of 48 atoms whose images lie 11.2 Å apart. There, at one mean-value k-point, away from Γ, VASP relaxed ten defect structures with PBEsol, and then, with r²SCAN+rVV10, the best at each charge that the defect held. A relaxation stops, often at its first step in the second functional, once it is predicted to gain under 4 meV more in the first or 8 meV in the second, and that gain is counted. One that runs out of steps may have up to 50 meV left. The size correction (after Kumagai and Oba) uses a static permittivity of 9.4.", "Only the nearest neighbours are listed, so longer bonds may be left out.", "A shallow level's depth isn't the hybrid's own, since the model takes its mass and permittivity from the study in r²SCAN.", "The remaining notes are on the crystal's structure and ground state.", "The gap in r²SCAN+rVV10 is typically 20 to 30% too narrow, by our tests."], "values": {"host_band_gap_eV": 1.76, "stable_charges": [1, 0], "transition_levels": [{"charges": "+1/0", "above_valence_band_eV": 1.74, "below_conduction_band_eV": 0.02, "kind": "shallow donor"}]}, "structure": {"cell": {"a": 4.226, "c": 5.973}, "sites": [["Cd", "2g", 0, 0.5, 0.2621], ["Se", "1a", 0, 0, 0], ["S", "1c", 0.5, 0.5, 0.5]], "relaxed_in": "r²SCAN+rVV10", "starting_structure": "a calculated one from the Open Quantum Materials Database"}, "ground_state": {"method": "r²SCAN+rVV10", "program": "our DFT code", "energy_above_hull_meV_per_atom": 7, "magnetic_order": "none"}, "notes_on_the_results": {"notes": ["VASP then ran HSE06 on three of the defect's structures and on the perfect cell, with the atoms held. Those are the states that were stable in r²SCAN or might become so, and the hybrid hasn't tested any other charge. The valence-band top is the perfect cell's highest level, moved by r²SCAN's step from its k-point to the true top, and the gap of 1.8 eV is HSE06's by our DFT code.", "As the Fermi level rises through the gap, the defect's charge goes from +1 to 0. (+1/0) is shallow: no deeper state of its electron was found, and a hydrogen-like model with a calculated band mass of 0.13 free-electron masses binds it by roughly 0.021 eV. No negative state was found to be stable in the gap (though the crossing (+1/−1) lies only 0.10 eV inside the conduction band).", "Counting from the valence-band top, the study from r²SCAN+rVV10's energies, in the same gap, has (+1/−1) at 1.67 eV.", "At a charge of +1, it has 3 Cd at 2.34 to 2.36 Å, where Se had 4 Cd at 2.63 Å (of which 1 Cd is now 3.29 Å away), and lies 0.3 Å off the site."], "on_the_method": {"known_error": "Twenty donors' levels were 0.13 eV from measured ones on average, but the eight deeper than 0.1 eV were 0.3 off and the worst 1.2."}}, "run_times": {"this_property": ["Our DFT code, r²SCAN single point, 2 runs (4 atoms): 4 s (96 k-points) and 8 s (392 k-points) on 4 vCPUs (AMD EPYC).", "Our DFT code, r²SCAN single point with band energies, 2 runs (4 atoms, 96 k-points): 6 s (bands at 3 k-points) and 7 s (bands at 78 k-points) on 4 vCPUs (AMD EPYC).", "Our DFT code, HSE06 single point with band energies (4 atoms, 245 k-points, bands at 1 k-point): 75 s on 16 vCPUs (Intel Xeon).", "Our DFT code, r²SCAN single point with band energies (4 atoms, 245 k-points, bands at 4 k-points): 10 s on 4 vCPUs (Intel Xeon).", "Our DFT code, r²SCAN DFPT Γ-point phonons, permittivity and Born charges with their ground state (4 atoms, 216 k-points, 1,000-point k-mesh for the density and further k-points of its own for the field's response): 3.3 min on 4 vCPUs (Intel Xeon).", "pydefect, finite-size charge corrections, 10 runs: 2 to 3 s each on 4 vCPUs, summing to 22 s.", "Its runs, timed or not, include those on the perfect crystal, and the semilocal search for the defect's structures."]}}